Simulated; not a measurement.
{"material": "amorphous SiO₂/largely crystalline HfO₂ with an oxide layer of 75% Sr and 25% Ca", "family": "dipole layers between amorphous silica and largely crystalline hafnia", "design": {"dopant": "Sr", "codopant": "Ca", "share": 25}, "added_cations_1e14_per_cm2": {"Ca": 1.81, "Sr": 5.44}, "method": "Learned potentials made this structure. NEP89 quenched the two films, and PET-MAD relaxed them, and then, with every mass set to 25 u, melted the middle of the stack at 5000 K, held it at 3200 K for 4.5 ps, cooled it to 1400 K in 9 ps and then to 100 K, and relaxed it. r²SCAN at 500 eV (PAW, Γ point, dipole correction) then relaxed it for up to 12 steps, towards 0.12 eV/Å. Atoms tagged 0 stayed where the potentials put them, and those tagged 2 moved as one body. The undoped stacks' and crystalline oxides' values were calculated beforehand in the DFT code, with the same PAW files. A threshold shift is the vacuum step of a blank, which is the same stack with a layer of HfO₂, less this stack's.", "check_against_measurements": "This method missed its check: for six elements, differences between mean shifts were 0.32 V off, where 0.25 was allowed and predicting no change gives 0.44. That supports a large change's direction, and not its size. The other quantities are unchecked. No measured shift was compared for Ca. Measured with Sr alone, in other stacks: the most negative of five caps of unknown dose (Kirsch et al., Applied Physics Letters, 2008), whose shifts were 0.25 to 0.6 V in size (Sivasubramani et al., VLSI Symposium 2007).", "limits": "There is no silicon channel, gate metal or fixed charge, and the layer was put at the interface by hand. The potentials have no explicit long-range electrostatics. PET-MAD's energies favour large dipoles more than r²SCAN's do, so it probably exaggerates differences between layers. The slab's free faces can set its gap. The melt's height is fixed by an assumed volume for each oxide, which the added thickness mostly repeats.", "note": "This is one small glass. Its step scatters from glass to glass by 0.6 to 1.2 V, depending on the layer, so only the mean of many is a prediction. A state's shares are as the DFT code divides it among the atoms, and another division would give other shares.", "zero_of_the_shifts": "The blank only adds HfO₂ to HfO₂, which should shift nothing, yet its vacuum step lies 0.26 ± 0.05 V from that of the stack with no layer, for an unknown cause. So the zero of these shifts is unsure by about that much, and those from the blank were mostly more negative than the measured ones.", "threshold_shift_of_all_cells_V": {"mean": -1.085, "standard_error": 0.088, "cells": 127, "mean_from_the_stack_with_no_layer": -0.816}, "r2SCAN": {"vacuum_step_hafnia_less_silica_eV": -0.149, "slab_gap_eV": 3.862, "highest_filled_state_shares": {"O": 0.94, "Si": 0.01, "Hf": 0.01, "Ca": 0.01, "Sr": 0.02}, "lowest_empty_state_shares": {"O": 0.63, "Si": 0.31, "Hf": 0.01, "Ca": 0.02, "Sr": 0.04}, "threshold_shift_V": -1.705, "largest_force_left_eV_per_angstrom": 0.176, "dopants": {"Ca": {"effective_coordination_number": 4.68, "oxygen_bond_angstrom": 2.308, "share_of_its_oxygens_on_Si": 1.0, "share_of_its_oxygens_on_Hf": 0.12}, "Sr": {"effective_coordination_number": 5.81, "oxygen_bond_angstrom": 2.559, "share_of_its_oxygens_on_Si": 0.7, "share_of_its_oxygens_on_Hf": 0.48}}, "Si_O_Si_bridges": 39, "oxygens_on_one_Si": 18, "O_O_bonds": 0}, "structure_from_the_learned_potentials": {"cell_angstrom": [10.5, 10.5, 29.0], "elements": "O O O O O O O O O O Si O O Si O Si O Si Si Si O O Si O Si Si O O O O O O O O O Si Si Si Si O O O O Si Si Si Si O O O O O O Si O Si Si Si O Si Si O O O Si O O O O O O O Hf O O Hf O O O Hf Hf O Hf O Hf Hf Hf Hf O Hf O O Hf O O O Hf Hf Hf O O O O O O O O O O O O Hf Hf O Hf Hf O O O Hf O O Hf O O O O O Hf O O O O O O Hf O O Hf O O O O Hf O O Ca Sr O Sr Sr O Sr Sr O Sr Ca O O O", "tags": "0000001010011001100101110011100000010111111100110101001010111010101111111112112222111122112121221122222111122212112212111111212121221221221122221111111111111111", "positions_angstrom": [[5.554, 1.892, 6.283], [6.562, 4.452, 5.775], [10.26, 9.547, 7.72], [0.335, 1.472, 8.839], [4.855, 10.169, 7.648], [3.696, 0.195, 5.307], [3.884, 10.015, 14.882], [0.95, 10.071, 5.394], [7.862, 7.933, 11.183], [6.982, 8.707, 7.748], [5.445, 3.518, 6.577], [1.714, 6.062, 12.444], [1.337, 9.723, 19.541], [2.313, 3.588, 6.211], [0.058, 5.784, 7.986], [4.44, 6.378, 9.72], [5.458, 2.298, 13.527], [0.138, 5.9, 6.372], [1.889, 1.726, 8.443], [2.793, 7.257, 12.347], [4.656, 7.613, 8.553], [0.786, 4.174, 9.933], [0.355, 5.768, 13.365], [9.138, 1.872, 11.929], [2.177, 0.62, 5.767], [10.296, 10.442, 9.049], [7.078, 3.233, 15.246], [1.959, 8.632, 12.155], [10.067, 9.904, 12.236], [8.821, 9.131, 5.69], [3.919, 3.954, 6.119], [5.776, 3.847, 8.167], [0.394, 7.495, 6.022], [2.238, 0.575, 7.375], [6.264, 9.827, 5.507], [6.654, 8.976, 11.539], [7.304, 8.705, 6.135], [3.508, 8.448, 15.168], [9.952, 5.051, 9.383], [9.75, 6.957, 12.894], [8.94, 0.06, 9.901], [5.923, 5.64, 9.916], [3.866, 7.003, 11.127], [2.487, 3.958, 10.092], [7.601, 5.665, 6.217], [6.919, 4.729, 8.971], [10.43, 0.701, 16.555], [5.823, 8.543, 12.803], [7.612, 5.646, 7.84], [3.342, 5.174, 9.354], [9.173, 5.46, 5.771], [10.37, 1.648, 17.928], [2.057, 3.175, 7.758], [10.387, 9.056, 6.178], [0.956, 9.793, 10.018], [5.102, 0.3, 6.163], [5.484, 3.191, 14.877], [5.566, 8.991, 8.513], [8.446, 4.164, 9.474], [8.88, 0.358, 11.532], [1.12, 9.913, 11.645], [7.103, 7.134, 5.68], [4.55, 2.291, 16.043], [1.957, 2.213, 5.345], [8.616, 6.6, 11.734], [1.336, 4.87, 5.861], [5.842, 9.36, 10.101], [7.609, 5.57, 12.431], [2.826, 3.696, 11.617], [9.591, 6.174, 10.472], [2.786, 2.229, 9.71], [7.394, 10.398, 11.975], [4.852, 3.04, 18.356], [1.324, 1.15, 15.801], [8.34, 7.009, 19.954], [1.334, 7.233, 22.161], [0.091, 9.701, 17.174], [8.373, 4.526, 19.514], [8.334, 5.867, 23.637], [10.084, 4.568, 23.265], [4.836, 1.984, 22.164], [4.836, 5.864, 23.633], [10.038, 5.688, 19.489], [8.366, 1.587, 20.036], [3.19, 0.775, 16.291], [8.179, 8.138, 17.915], [6.582, 9.817, 23.263], [6.587, 4.571, 23.264], [10.117, 7.221, 17.968], [6.633, 0.356, 19.457], [6.582, 8.344, 21.871], [3.065, 7.024, 18.055], [1.333, 1.982, 22.165], [1.346, 7.041, 19.941], [1.333, 8.673, 23.686], [8.332, 0.615, 23.64], [4.887, 8.196, 18.234], [10.043, 0.446, 19.629], [10.082, 9.818, 23.264], [3.085, 3.094, 21.879], [10.084, 3.094, 21.877], [8.331, 8.674, 23.683], [4.837, 3.424, 23.69], [4.8, 1.712, 20.017], [1.301, 1.742, 20.078], [6.548, 6.946, 18.044], [2.987, 1.743, 18.119], [4.83, 0.615, 23.636], [10.084, 8.344, 21.874], [3.084, 8.345, 21.874], [3.025, 4.254, 17.969], [8.333, 7.232, 22.158], [3.106, 5.651, 19.614], [8.524, 9.709, 19.21], [4.833, 7.233, 22.159], [3.085, 4.568, 23.266], [3.506, 7.43, 13.831], [1.335, 5.863, 23.634], [6.466, 9.49, 17.818], [6.625, 5.51, 19.526], [10.478, 4.406, 17.859], [1.358, 4.501, 20.011], [1.388, 8.263, 18.119], [4.801, 6.99, 19.973], [8.335, 3.425, 23.69], [3.286, 9.754, 17.707], [10.081, 5.815, 21.678], [6.228, 4.339, 17.87], [8.334, 1.982, 22.165], [6.366, 1.623, 17.984], [1.333, 3.422, 23.693], [3.076, 0.566, 21.679], [4.776, 4.423, 19.893], [3.084, 5.817, 21.679], [10.08, 0.566, 21.68], [3.143, 0.318, 19.609], [4.834, 8.672, 23.687], [6.581, 0.566, 21.679], [1.353, 3.182, 18.56], [4.829, 9.669, 19.736], [1.331, 0.614, 23.638], [6.586, 5.816, 21.676], [6.587, 3.095, 21.876], [3.082, 9.82, 23.264], [8.091, 8.296, 15.939], [0.693, 6.108, 14.876], [8.06, 3.461, 13.153], [6.845, 0.022, 15.522], [4.704, 7.823, 16.074], [8.28, 3.171, 17.404], [2.824, 5.589, 15.869], [2.058, 8.283, 15.891], [10.247, 8.403, 14.872], [6.232, 6.68, 14.358], [4.821, 4.66, 14.825], [4.103, 1.514, 11.839], [0.728, 2.715, 12.023], [1.852, 0.741, 12.128], [9.103, 0.861, 15.713], [10.236, 4.316, 13.111]]}, "structure_after_r2SCAN": {"cell_angstrom": [10.5, 10.5, 29.0], "elements": "O O O O O O O O O O Si O O Si O Si O Si Si Si O O Si O Si Si O O O O O O O O O Si Si Si Si O O O O Si Si Si Si O O O O O O Si O Si Si Si O Si Si O O O Si O O O O O O O Hf O O Hf O O O Hf Hf O Hf O Hf Hf Hf Hf O Hf O O Hf O O O Hf Hf Hf O O O O O O O O O O O O Hf Hf O Hf Hf O O O Hf O O Hf O O O O O Hf O O O O O O Hf O O Hf O O O O Hf O O Ca Sr O Sr Sr O Sr Sr O Sr Ca O O O", "tags": "0000001010011001100101110011100000010111111100110101001010111010101111111112112222111122112121221122222111122212112212111111212121221221221122221111111111111111", "positions_angstrom": [[5.554, 1.892, 6.283], [6.562, 4.452, 5.775], [10.26, 9.547, 7.72], [0.335, 1.472, 8.839], [4.855, 10.169, 7.648], [3.696, 0.195, 5.307], [3.945, 10.602, 14.281], [0.95, 10.071, 5.394], [7.974, 8.209, 11.032], [6.982, 8.707, 7.748], [5.445, 3.518, 6.577], [1.86, 6.125, 12.509], [1.465, 10.45, 18.966], [2.313, 3.588, 6.211], [0.058, 5.784, 7.986], [4.423, 6.355, 9.701], [5.735, 2.749, 13.058], [0.138, 5.9, 6.372], [1.889, 1.726, 8.443], [2.828, 7.379, 12.231], [4.656, 7.613, 8.553], [0.751, 4.216, 9.947], [0.371, 5.978, 13.274], [9.306, 2.047, 11.831], [2.177, 0.62, 5.767], [10.296, 10.442, 9.049], [7.087, 4.096, 14.765], [1.829, 8.625, 12.053], [10.082, 10.068, 12.176], [8.821, 9.131, 5.69], [3.919, 3.954, 6.119], [5.776, 3.847, 8.167], [0.394, 7.495, 6.022], [2.238, 0.575, 7.375], [6.264, 9.827, 5.507], [6.75, 9.184, 11.467], [7.304, 8.705, 6.135], [3.682, 9.024, 14.695], [9.952, 5.069, 9.378], [9.866, 7.172, 12.664], [8.932, 0.147, 9.857], [5.912, 5.644, 9.895], [3.881, 7.123, 11.028], [2.382, 3.918, 10.214], [7.601, 5.665, 6.217], [6.919, 4.729, 8.971], [10.54, 1.362, 15.924], [6.06, 8.806, 12.832], [7.612, 5.646, 7.84], [3.324, 5.117, 9.494], [9.173, 5.46, 5.771], [10.499, 2.306, 17.303], [2.057, 3.175, 7.758], [10.387, 9.056, 6.178], [0.959, 9.778, 9.965], [5.102, 0.3, 6.163], [5.554, 3.731, 14.347], [5.566, 8.991, 8.513], [8.42, 4.183, 9.525], [8.944, 0.566, 11.449], [1.128, 9.977, 11.567], [7.103, 7.134, 5.68], [4.681, 2.789, 15.487], [1.957, 2.213, 5.345], [8.679, 6.844, 11.569], [1.336, 4.87, 5.861], [5.839, 9.455, 10.078], [7.631, 5.882, 12.262], [2.685, 3.608, 11.74], [9.571, 6.312, 10.308], [2.777, 2.243, 9.717], [7.433, 10.658, 11.893], [4.974, 3.734, 17.828], [1.431, 1.881, 15.124], [8.47, 7.732, 19.395], [1.464, 7.958, 21.61], [0.308, 10.376, 16.512], [8.49, 5.251, 18.959], [8.463, 6.593, 23.086], [10.214, 5.293, 22.715], [4.966, 2.709, 21.613], [4.966, 6.59, 23.082], [10.18, 6.377, 18.94], [8.51, 2.314, 19.475], [3.277, 1.381, 15.757], [8.308, 8.804, 17.468], [6.712, 10.542, 22.712], [6.716, 5.297, 22.713], [10.274, 7.929, 17.436], [6.797, 1.069, 18.914], [6.712, 9.07, 21.32], [3.228, 7.701, 17.539], [1.463, 2.708, 21.614], [1.49, 7.752, 19.399], [1.462, 9.398, 23.135], [8.462, 1.34, 23.089], [5.034, 8.902, 17.74], [10.185, 1.183, 19.087], [10.212, 10.544, 22.713], [3.215, 3.819, 21.328], [10.214, 3.82, 21.327], [8.461, 9.399, 23.132], [4.967, 4.15, 23.139], [4.882, 2.431, 19.473], [1.417, 2.464, 19.522], [6.663, 7.621, 17.515], [3.071, 2.401, 17.532], [4.96, 1.34, 23.085], [10.214, 9.069, 21.323], [3.214, 9.071, 21.323], [3.159, 4.914, 17.457], [8.463, 7.958, 21.608], [3.242, 6.337, 19.086], [8.703, 10.432, 18.664], [4.963, 7.958, 21.608], [3.215, 5.293, 22.715], [3.669, 7.818, 13.551], [1.464, 6.589, 23.083], [6.644, 10.173, 17.303], [6.735, 6.198, 18.991], [10.582, 5.079, 17.35], [1.485, 5.207, 19.464], [1.546, 8.949, 17.594], [4.942, 7.688, 19.451], [8.465, 4.15, 23.139], [3.434, 10.416, 17.172], [10.211, 6.541, 21.127], [6.316, 5.058, 17.302], [8.464, 2.707, 21.615], [6.498, 2.36, 17.501], [1.463, 4.147, 23.142], [3.206, 1.292, 21.128], [4.915, 5.111, 19.364], [3.214, 6.542, 21.128], [10.209, 1.291, 21.13], [3.28, 1.026, 19.073], [4.963, 9.398, 23.136], [6.711, 1.292, 21.128], [1.47, 3.876, 18.015], [4.971, 10.393, 19.205], [1.461, 1.339, 23.087], [6.715, 6.542, 21.125], [6.716, 3.82, 21.326], [3.212, 10.545, 22.713], [8.228, 8.763, 15.477], [0.627, 6.442, 14.767], [8.064, 3.735, 12.747], [6.901, 0.147, 14.719], [4.939, 8.585, 15.616], [8.391, 3.843, 16.842], [2.895, 6.163, 15.39], [2.23, 8.849, 15.412], [10.39, 8.76, 14.526], [6.505, 6.848, 14.385], [4.723, 5.103, 14.256], [4.17, 1.56, 11.759], [0.822, 2.622, 12.759], [1.932, 0.738, 12.062], [9.229, 1.503, 15.04], [10.233, 4.54, 13.053]]}, "run_times": ["melt and quench of 2 cells with the learned potential PET-MAD, 64 runs (160 atoms): 2,532 to 5,174 s each on 4 vCPUs (AMD EPYC, Intel Xeon).", "r²SCAN relaxation, 127 runs (160 atoms): 103 to 1,049 s each on 16 vCPUs (AMD EPYC, Intel Xeon).", "HSE06 single point, 4 runs (160 atoms): 415 to 643 s each on 16 vCPUs (AMD EPYC)."]}